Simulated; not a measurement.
{"property": "migration barrier of a dopant or an impurity", "host": "InGaAs2", "host_structure": "ordered zinc-blende", "guest": "He", "defect": "interstitial He", "charge": 0, "unpaired_electrons": 0, "choice_of_charge": "Only this charge was tried. It needn't be the stable one at a given Fermi level.", "definition": "The highest point of the lowest path that was found on which the guest can travel without end in at least one direction, counted from the defect's lowest form (a form is a relaxed local minimum), at a fixed charge and spin. As for diffusion in equilibrium, the path needn't pass through that form, though a guest that starts there has to get out of it first. The guest may take a host atom's site while that atom stays beside it (within 3.3 Å for the lowest form, unless the path has a lower one, and about 4.7 Å on the way, or 0.3 Å more in the larger cell). It leaves out the energy to form the defect, and any trapping at others.", "method": "Plane-wave PAW DFT in our DFT code, on the host's r²SCAN lattice, with the supercell fixed and all atoms free. Forms were relaxed from many starts and joined by climbing-image elastic bands, in r²SCAN at 420 eV, in 64 sites with 2×2×2 k-points. The search then went on from its low forms and hops in 144 sites with one mean-value k-point. In all it took 75 relaxations and 25 bands in r²SCAN. r²SCAN's barrier is from single points on the deciding structures, at 520 eV with 2×2×2 k-points. HSE06's adds to each of those the change from r²SCAN to HSE06 in the 64-site cell, where both relaxed the forms and the bands. HSE06 had no search of its own. The barrier has no spin polarisation. Single points at 420 eV, with the searches' k-points, then tested the lowest form and the highest saddle against r²SCAN's triplet and, if that lay under 2.5 eV above, against a start with opposite spins. Warnings about magnetism can come from those. There is no zero-point, thermal, spin–orbit or added dispersion term.", "known_errors": "Against measured barriers of interstitials, r²SCAN missed 13 in covalent semiconductors, mostly silicon, by 0.11 eV on average (at worst 0.75 too low); 5 of H, Li and He in TiO₂, SnO₂ and In₂O₃ by 0.42 eV on average (at worst 1.15 too low); and 10 loosely measured ones, most in nitrides, by 0.43 eV on average (at worst 1.15 too low). HSE06 did about as well. None was of a halogen or in HfO₂, ZrO₂ or Al₂O₃, and a measured barrier can include trapping or be along a harder direction. The search can miss a lower form or path. A second one, with other random starts and twice the effort, moved 3 of 97 barriers by over 0.1 eV. VASP, on the same structures, came within 0.02 eV of 18 r²SCAN barriers of closed-shell defects in hosts with a gap, on average, and 0.11 at worst.", "migration_barrier_eV": {"r2SCAN": 0.48, "HSE06": 0.47}, "r2SCAN_barrier_is_for_travel": "within the (0 0 1) plane", "directions": {"about": "These are r²SCAN's as relaxed, and those by extent count from form A. Directions and planes are in the conventional cell, and stand for their equivalents, which together may span more dimensions than one path does. All but the lowest had a lighter search, and so are upper bounds.", "r2SCAN_barriers_by_extent_of_travel_eV": {"within the (0 0 1) plane": 0.49, "in all three dimensions": 0.68}}, "path": {"about": "Structures and energies here are r²SCAN's as relaxed, before the final single points, and energies count from form A. A letter stands for all of a form's copies by symmetry, and a hop may be taken either way. Up to five of the lowest forms are listed, with those on the path. Other atoms than those named may lie well off their sites.", "forms": {"A": {"r2SCAN_energy_eV": 0.0, "is": "He between the sites. Nearest to the guest are 2 Ga at 2.60 Å, 2 In at 2.61 Å and 6 As at 2.88 to 3.05 Å."}, "B": {"r2SCAN_energy_eV": 0.04, "is": "He between the sites. Nearest to the guest are 4 As at 2.66 Å, 4 In at 2.95 Å and 2 Ga at 2.97 Å."}, "C": {"r2SCAN_energy_eV": 0.21, "is": "He between the sites. Nearest to the guest are 4 As at 2.54 to 2.55 Å, 4 Ga at 2.93 to 2.94 Å and 2 In at 2.97 to 2.98 Å."}}, "hops": [{"hop": 1, "between": ["A", "B"], "largest_moves": "He by 2.5 Å", "r2SCAN_energies_along_it_eV": [0.0, 0.24, 0.49, 0.39, 0.14, 0.04], "is_the_highest": true}], "a_sequence_of_hops_that_repeats": [1, 1], "at_the_highest_saddle": "Nearest to the guest are 1 Ga at 2.51 Å, 2 In at 2.53 Å and 3 As at 2.54 to 2.60 Å."}, "r2SCAN_as_relaxed_by_sites_in_the_supercell_eV": {"64": 0.48, "144": 0.49, "64, for the larger cell's form and saddle": 0.48}, "structures": {"about": "The cells are the host's r²SCAN ones. The atoms are those within 4.5 Å of the guest, in Å from it, as r²SCAN relaxed them. The saddle needn't lie beside the lowest form.", "space_group": "P-4m2 (115)", "conventional_cell_ang": [[4.153, 0.0, 0.0], [0.0, 4.153, 0.0], [0.0, 0.0, 5.924]], "supercell_ang": [[12.458, 0.0, 11.847], [0.0, 12.458, 11.847], [0.0, -12.458, 11.847]], "lowest_form": ["He 0.00 0.00 0.00", "Ga 0.00 -2.10 1.53", "Ga 0.00 2.11 1.53", "In 2.14 0.00 -1.50", "In -2.14 0.00 -1.50", "As 0.00 0.00 2.88", "As 2.08 -2.07 0.14", "As -2.09 -2.07 0.13", "As 2.08 2.08 0.13", "As -2.08 2.08 0.13", "As 0.00 0.00 -3.05"], "highest_saddle": ["He 0.00 0.00 0.00", "Ga 1.06 0.00 -2.27", "In -1.07 2.16 0.77", "In -1.07 -2.16 0.77", "As 1.01 -2.15 -0.91", "As 1.01 2.15 -0.91", "As -1.12 0.00 2.35", "As -1.05 0.00 -3.60", "In 3.07 2.09 0.71", "In 3.07 -2.09 0.71", "Ga 0.97 0.00 3.68", "As 3.05 0.00 2.30", "Ga -3.12 0.00 -2.22", "As -3.13 2.08 -0.86", "As -3.13 -2.08 -0.86"]}, "warnings_in_any_run_including_those_set_aside": {"cutoff_below_recommended": "The cutoff of 420 eV is below the recommended 700 eV.", "neb_end_point": "The last end point is at least 0.209 eV higher than another geometry on the same side of the energy maximum, so the barrier from this end point is underestimated.", "lost_moment": "An atom or the cell lost its initial magnetic moment."}, "run_times": ["a first look at one charge, with several r²SCAN relaxations side by side, in our DFT code (65 atoms): 883 s on 16 vCPUs (AMD EPYC).", "a stretch of the search, which is many r²SCAN relaxations and elastic bands, in our DFT code, 3 runs (65 to 145 atoms): 3,237 to 6,380 s each on 16 vCPUs (AMD EPYC, Intel Xeon).", "r²SCAN single point, in our DFT code, 2 runs (65 atoms): 82 to 88 s each on 16 vCPUs (AMD EPYC).", "r²SCAN single point, at the higher cutoff and on the finer mesh, in our DFT code, 4 runs (145 atoms): 303 to 373 s each on 16 vCPUs (AMD EPYC).", "relaxations in r²SCAN and then in HSE06, in our DFT code, 2 runs (65 atoms): 736 to 947 s each on 16 vCPUs (AMD EPYC).", "elastic bands in r²SCAN and then in HSE06, with their ends' relaxations, in our DFT code, 2 runs (65 atoms): 2,246 to 2,419 s each on 16 vCPUs (AMD EPYC).", "HSE06 single point, in our DFT code (65 atoms): 908 s on 16 vCPUs (AMD EPYC).", "r²SCAN single points that test a closed shell against spin-polarised states, in our DFT code (145 atoms): 403 s on 16 vCPUs (AMD EPYC).", "r²SCAN and HSE06 single points that test a closed shell against spin-polarised states, in our DFT code, 2 runs (65 atoms): 5,534 to 5,697 s each on 16 vCPUs (AMD EPYC)."]}